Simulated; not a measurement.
{"formula": "Rb2KUO4", "space_group": "C2/m", "property": "magnetic ordering temperature, exchange couplings and magnons", "method": {"name": "r²SCAN+U (U = 1 eV on uranium) fit to collinear orders' energies, with a classical Monte Carlo", "program": "The DFT code and UppASD 6.0.2", "known_error": "Our tests had too few crystals with such spins to give its error."}, "notes": ["The couplings are from the energies of collinear orders, with the relaxed crystal held. 14 runs were made, in cells of up to 32 atoms. The k-meshes have 18 to 40 points.", "The Curie–Weiss temperature is much rougher than an ordering temperature, and can have the wrong sign where couplings compete.", "With the same couplings, quantum spins S would have mean-field and Curie–Weiss temperatures (S + 1)/S times as large as these classical ones.", "With a U the couplings and magnons may still be too strong. Classical spins order too low, which can hide that in the temperature.", "The remaining notes are on the crystal's structure and ground state.", "The ground state's moments on uranium are the spins alone, without the orbital moments that spin–orbit coupling brings. The real moments on uranium, and their order, may be quite different, or they may vanish.", "In our tests on UO₂, CeO₂ and CeF₃, the gap in r²SCAN+U was about 1 to 3 eV too narrow (against the measured gaps in Chen and Kaltsoyannis, J. Phys. Chem. C 126, 11426, 2022; Lukens et al., Chemical Science, 2023; and Itoh et al., Journal of Luminescence, 2009).", "With spin–orbit coupling a gap in r²SCAN+U is usually too narrow, so it needn't be nearer the real one than the gap without.", "r²SCAN+U can choose the wrong magnetic order, or give one to a crystal that really has none."], "caution": "Some of these results are doubtful; see the notes after them.", "structure": {"cell": {"a": 12.884, "b": 3.599, "c": 6.591, "beta": 103.33}, "sites": [["Rb", "4i", 0.262, 0, 0.7616], ["K", "2a", 0, 0, 0], ["U", "2d", 0, 0.5, 0.5], ["O", "4i", 0.0906, 0, 0.4125], ["O", "4i", 0.4026, 0, 0.2103]], "relaxed_in": "r²SCAN+U (U = 1 eV on uranium)", "starting_structure": "a calculated one from the Alexandria database"}, "values": {"neel_temperature_K": null}, "ground_state": {"method": "r²SCAN+U", "program": "dft", "energy_above_hull_meV_per_atom": 0, "magnetic_order": "antiferromagnetic"}, "notes_on_the_results": {"notes": ["Because of the f moments of U, none of the figures below is given as a value.", "They are fitted to E = −Σ J e·e over pairs of unit vectors, so a positive J favours parallel spins. There are 4 couplings, out to 7.2 Å, which take in those of longer bonds. Of the couplings, 3 are too small to tell from none, and taken as none. The fit misses the energies by 0.01 meV per spin, where those energies span 3.4 meV per spin. The spins are U 1.0 μB, by the orders' net moments. Spin–orbit coupling is left out, and the functional describes the f moments of U badly, so what follows may be far from the truth.", "The chief couplings in meV, each with the first atom's number of such neighbours and how their spins lie: U–U −1.71 (2 at 3.60 Å, opposed).", "All of one atom's couplings add up to: U +3.42 meV. In such a sum each counts as positive where it favours this order. In the model, parallel spins lie 3.4 meV per spin above this order, with the structure held.", "In the model this order is stable against every small turn, so no spiral, canting or other order lies lower.", "In a classical Monte Carlo (UppASD) it orders at 0.41 K, against 13 K in mean field. Its couplings of over a twentieth of the strongest join the spins only into chains. The Monte Carlo's figure then rests on what little holds the order together, and on the shape of the sample that was simulated, so it isn't given as a value. Whether and where the real crystal orders would also depend on quantum fluctuations and on the anisotropy, which is left out. The Curie–Weiss temperature is −13 K for these classical spins.", "Magnons, by UppASD's linear spin-wave theory without anisotropy: their band is 6.8 meV wide, and long waves travel at 3.7 km/s in the fastest direction. The long waves' speed in the slowest direction couldn't be settled."]}, "run_times": {"this_property": ["r²SCAN+U single point, 8 runs (spin-polarised): from 13 s (16 atoms, 36 k-points) to 61 s (32 atoms, 18 k-points) on 16 vCPUs (Intel Xeon), summing to 4.2 min.", "r²SCAN+U single point, 6 runs (16 atoms, 40 k-points, spin-polarised): 25 to 58 s each on 4 vCPUs (Intel Xeon), summing to 3.8 min.", "UppASD, classical Heisenberg Monte Carlo temperature scan with the model's ground state and spin waves (2 spins and 2 couplings per cell, supercells of some thousands of spins): 24 s on 16 vCPUs (AMD EPYC).", "Together these used 89 vCPU-minutes."]}}